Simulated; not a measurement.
{"formula": "Mg5Rh4Ag", "space_group": "P4/mmm", "property": "plasma frequency and Fermi velocity", "method": {"name": "r²SCAN", "program": "The DFT code and BoltzTraP2 26.3.1", "known_error": "In our tests on 28 metals, its plasma frequencies missed the measured ones by 13% in the median and were mostly too high, most of all in the magnets Fe and FeSn, at 1.7 and 2.6 times the measured."}, "notes": ["BoltzTraP2 interpolated the bands from 144 irreducible k-points. The sums over the Fermi surface are at 300 K, without spin–orbit coupling. The plasma frequency is Drude's, unscreened. All electrons are taken to have one mean free path λ, which isn't calculated. Correlations that make electrons heavier are left out."], "values": {"plasma_frequency_eV": 5.45, "rms_fermi_velocity_1e5_m_per_s": 6.77, "resistivity_times_mean_free_path_1e-16_ohm_m2": 11.7, "lowest_plasma_frequency_eV": 4.88, "highest_plasma_frequency_eV": 5.72, "resistivity_times_mean_free_path_along_best_axis_1e-16_ohm_m2": 10.2, "resistivity_times_mean_free_path_along_worst_axis_1e-16_ohm_m2": 16.5}, "structure": {"cell": {"a": 3.14, "c": 15.557}, "sites": [["Mg", "1a", 0, 0, 0], ["Mg", "2g", 0, 0, 0.1942], ["Mg", "2g", 0, 0, 0.3849], ["Rh", "2h", 0.5, 0.5, 0.0974], ["Rh", "2h", 0.5, 0.5, 0.2941], ["Ag", "1d", 0.5, 0.5, 0.5]], "relaxed_in": "r²SCAN", "starting_structure": "a calculated one from the Alexandria database"}, "ground_state": {"method": "r²SCAN", "program": "dft", "energy_above_hull_meV_per_atom": 15, "magnetic_order": "none"}, "notes_on_the_results": {"notes": ["The plasma frequency is 5.72 eV in the ab plane and 4.88 along c, with a root mean square of 5.45. On their own k-mesh, these sums have 0.38 states per eV and atom at the Fermi level.", "The resistivity times λ is 10.2 × 10⁻¹⁶ Ω m² in the ab plane and 16.5 along c, with a harmonic mean of 11.7."]}, "run_times": {"this_property": ["r²SCAN single point with band energies (10 atoms, 324 k-points, bands at 63 k-points): 19 s on 4 vCPUs (AMD EPYC).", "r²SCAN single point with band energies, 2 runs (10 atoms, 324 k-points): 10 s (bands at 144 k-points) and 15 s (bands at 320 k-points) on 16 vCPUs (AMD EPYC).", "BoltzTraP2, band interpolation and Boltzmann transport, 2 runs (10 atoms, 11 bands): 12 s (144 irreducible k-points) and 18 s (63 irreducible k-points) on 4 vCPUs (Intel Xeon).", "Together these used 9.9 vCPU-minutes."]}}